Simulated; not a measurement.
{"formula": "BaLa2In2S7", "space_group": "Pbam", "property": "the gap in a hybrid that is tuned to an exact condition in this crystal", "method": {"name": "an optimally tuned hybrid, starting from the crystal as relaxed in r²SCAN", "program": "Our DFT code; Quantum ESPRESSO 7.5 and the patched development version 8.0dev_s227 for the tuning; Wannier90 4.0.3", "run_in": "an optimally tuned hybrid with spin–orbit coupling", "in_general": "It is a PBE-based variant of Wing et al.'s hybrid (arXiv:2012.03278). Exact exchange has a share 1/ε∞ at long range. At short range it is tuned until removing an electron from a valence Wannier function costs its level's depth. Elements beyond Ni bring spin–orbit coupling. On 16 simple solids' measured cells, ours missed measured gaps by 0.13 eV on average, 0.4 at worst, allowing for omitted zero-point motion. Quantum ESPRESSO gives the energies, Wannier90 the function, pydefect the images' term and our DFT code the bands. Our own scripts find the share and the function's level and spread, and take spin–orbit coupling and off-mesh edges from a simpler hybrid.", "caveats": ["With r²SCAN's permittivity in place of a hybrid's, this version's gaps lay 0.1 eV under the published method's on average in 16 solids, and 0.3 eV under at most."]}, "notes": ["The crystal as relaxed in r²SCAN was calculated, with no atom moved, in a hybrid based on PBE whose share of exact exchange changes smoothly with the distance between electrons, from one value to another, and is half-way at 1.3 Å. That distance, set by a range parameter of 0.2 per bohr, is held fixed. Quantum ESPRESSO and Wannier90 tuned the share, and our DFT code gave the bands.", "The share at short range was tuned on a Wannier function of the topmost isolated valence bands (21 per formula unit), the one whose mean level was highest in a first trial. Its centre is at S, and its spread is 2.62 Å².", "None of the solids behind this hybrid's stated error has an element beyond Ba, so its error here may be larger."], "values": {"band_gap_by_the_optimally_tuned_hybrid_in_eV": 2.65, "excess_of_the_least_direct_gap_over_the_band_gap_by_the_optimally_tuned_hybrid_in_eV": 0, "tuned_share_of_exact_exchange_at_short_range_in_%": 30.1, "spread_of_the_Wannier_function_that_it's_tuned_on_in_Å²": 2.62}, "structure": {"cell": {"a": 11.678, "b": 12.505, "c": 4.09}, "sites": [["Ba", "2a", 0, 0, 0], ["La", "4g", 0.1195, 0.3551, 0], ["In", "4h", 0.2087, 0.6212, 0.5], ["S", "2d", 0, 0.5, 0.5], ["S", "4g", 0.1402, 0.7141, 0], ["S", "4h", 0.0861, 0.1944, 0.5], ["S", "4h", 0.2136, 0.9373, 0.5]], "relaxed_in": "r²SCAN", "starting_structure": "a calculated one from the Open Quantum Materials Database"}, "notes_on_the_results": {"notes": ["At long range the share is 15.7%, the inverse of the electronic permittivity, which by perturbation theory in r²SCAN is 6.36, the mean of the principal values 6.28, 6.38 and 6.42.", "In exact theory, taking an electron out of the highest filled level costs just that level's depth. A solid's bands are too spread out to show whether a hybrid obeys this, so it is asked of the function. In a cell of 72 atoms, with 0.27 eV added for the hole's periodic images, taking the electron out cost 0.08 eV more than the depth at a share of 26%, and within 0.01 eV of the depth at a share of 30%. A straight line through those gives the tuned share, 30.1%. An error of a tenth in the images' term would move that by 1.4 points.", "Band gap in the tuned hybrid, with spin–orbit coupling: 2.65 eV, direct, at Γ. Without the coupling the band gap is 2.66 eV. The change that the coupling makes was found on a coarser k-mesh."]}, "run_times": {"this_calculation": ["Our DFT code, r²SCAN DFPT permittivity and Born charges with their ground state (24 atoms, 32 k-points, further k-points of its own for the field's response): 4.2 min on 16 vCPUs (Intel Xeon).", "pydefect, image-charge correction: 2 s on 4 vCPUs (AMD EPYC).", "Our DFT code, PBE-based global hybrid single point with band energies (24 atoms, 24 k-points, bands at 4 k-points): 2.6 min on 32 vCPUs (AMD EPYC).", "Our DFT code, PBE-based global hybrid single point with band energies (24 atoms, 6 k-points, bands at 6 k-points): 2.5 min on 16 vCPUs (AMD EPYC).", "Our DFT code, range-separated hybrid single point (24 atoms, 24 k-points): 4.0 min on 32 vCPUs (Intel Xeon).", "Our DFT code, range-separated hybrid single point (24 atoms, 6 k-points): 83 s on 16 vCPUs (AMD EPYC).", "Our DFT code, r²SCAN+SOC single point with band energies (24 atoms, 12 k-points, with a search for the band edges over many further k-points): 42 s on 16 vCPUs (AMD EPYC).", "Our DFT code, PBE-based global hybrid+SOC single point (24 atoms, 6 k-points): 21 min on 16 vCPUs (AMD EPYC)."]}}